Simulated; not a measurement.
{"formula": "Rb5KAu6", "space_group": "Immm", "property": "electric field gradients and quadrupole couplings", "method": {"name": "r²SCAN", "program": "dft", "known_error": "These runs use's own PAW data, which differ from the ground state's."}, "notes": ["The gradients are for atoms at rest. Vzz is the tensor's principal value of largest size. A coupling is the size of eQVzz/h, for the isotope's tabulated quadrupole moment Q (Stone, IAEA, INDC(NDS)-0833, 2021). A site's number counts its element's sites in the structure's order.", "Spin–orbit coupling is left out, which can move the gradients at and beside Au. In our tests it moved some heavy elements' by next to nothing, and Bi's in Bi₂Se₃ by over half.", "The remaining notes are on the crystal's structure and ground state.", "In an intermetallic compound, boride, carbide or silicide of a transition metal, the gap in r²SCAN can be too wide as well as too narrow."], "caution": "Some of these results are doubtful; see the notes after them.", "values": {"sites": {"Rb1": {"Vzz_1e21_V_per_m2": -0.82, "asymmetry": 0.97, "isotope": "87Rb", "quadrupole_coupling_size_MHz": 2.65, "highest_NQR_line_MHz": 1.52}, "Rb2": {"Vzz_1e21_V_per_m2": 0.55, "asymmetry": 0.47, "isotope": "87Rb", "quadrupole_coupling_size_MHz": 1.78, "highest_NQR_line_MHz": 0.921}, "Rb3": {"Vzz_1e21_V_per_m2": -0.111, "asymmetry": 0.71, "isotope": "87Rb", "quadrupole_coupling_size_MHz": 0.358, "highest_NQR_line_MHz": 0.194}, "K": {"Vzz_1e21_V_per_m2": 0.21, "asymmetry": 0.34, "isotope": "39K", "quadrupole_coupling_size_MHz": 0.3, "highest_NQR_line_MHz": 0.153}, "Au1": {"Vzz_1e21_V_per_m2": -0.66, "asymmetry": 0.46, "Vzz_axis": "along b (towards a neighbouring Au)", "isotope": "197Au", "quadrupole_coupling_size_MHz": 8.7, "highest_NQR_line_MHz": 4.5}, "Au2": {"Vzz_1e21_V_per_m2": -0.46, "asymmetry": 0.1, "Vzz_axis": "at 35° to its shortest bond (to K)", "isotope": "197Au", "quadrupole_coupling_size_MHz": 6.09, "highest_NQR_line_MHz": 3.05}}}, "structure": {"cell": {"a": 5.764, "b": 8.112, "c": 17.271}, "sites": [["Rb", "2a", 0, 0, 0], ["Rb", "4i", 0, 0, 0.3296], ["Rb", "4j", 0.5, 0, 0.1642], ["K", "2d", 0.5, 0, 0.5], ["Au", "4h", 0, 0.2342, 0.5], ["Au", "8l", 0, 0.2575, 0.1633]], "relaxed_in": "r²SCAN", "starting_structure": "a calculated one from the Alexandria database"}, "ground_state": {"method": "r²SCAN", "program": "dft", "energy_above_hull_meV_per_atom": 27, "magnetic_order": "none"}, "notes_on_the_results": {"notes": ["By Löwdin's projections in the DFT code, Au1's d orbitals hold 9.95 electrons, and dxy + dx²−y² − (dxz + dyz)/2 − dz² is 0.00, with z along the axis of Vzz; Au2's d orbitals hold 9.95 electrons, and dxy + dx²−y² − (dxz + dyz)/2 − dz² is 0.00, with z along the axis of Vzz. These counts move charge from anions to cations, so they compare only between sites with like neighbours, and to about 0.03 electron. A positive imbalance makes Vzz more positive, but uneven p orbitals, which aren't counted, often outweigh it.", "The gradient at Au1 and Au2 is less sure than the known error says. Those of linear gold(I) were 11 to 38% too small, and those of square-planar gold(III) up to 1.9 mm/s off, most of all where the measured one is near zero.", "Where the asymmetry is near 1, Vzz's sign and axis say little."]}, "run_times": {"this_property": ["r²SCAN single point with electric field gradients (12 atoms, 120 k-points): 21 s on 4 vCPUs (Intel Xeon).", "r²SCAN single point (12 atoms, 120 k-points): 37 s on 4 vCPUs (Intel Xeon).", "Together these used 3.9 vCPU-minutes."]}}